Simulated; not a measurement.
{"formula": "Rb4ThMo4O16", "space_group": "C2/c", "property": "point defect", "of": {"defect": "N on O's site", "site": ["O", "8f", 0.0554, 0.4408, 0.3678]}, "method": {"name": "r²SCAN supercell at one k-point, searched from several starting structures in PBEsol, corrected for its size, and set against HSE06's band edges", "program": "VASP 6.6.1, with our DFT code for the band edges and the permittivity, and pydefect 0.10.1 for the correction", "known_error": "Twenty-four acceptors' levels were 0.26 eV from measured ones on average, and mostly too deep; formation energies were 0.5 eV off for Schottky and Frenkel pairs, nearly all in halides, and a like calculation of neutral oxygen vacancies was 0.8 eV off."}, "notes": ["The remaining notes are on the crystal's structure and ground state.", "In a wide-gap oxide of Ti, V, Nb, Ta, Mo or W, the gap in r²SCAN is typically 0 to 15% below the measured edge of absorption, by our tests."], "caution": "Some of these results are doubtful; see the notes after them.", "values": {"host_band_gap_eV": 5.15, "stable_charges": [3, 2, 1, -1], "further_charges_may_be_stable": true, "transition_levels": [{"charges": "+3/+2", "above_valence_band_eV": 0.24, "below_conduction_band_eV": 4.91}, {"charges": "+2/+1", "above_valence_band_eV": 1.25, "below_conduction_band_eV": 3.89}, {"charges": "+1/-1", "above_valence_band_eV": 2.11, "below_conduction_band_eV": 3.04}], "formation_energy_with_fermi_level_at_valence_band_top_eV": {"+3": -0.2, "+2": 0.04, "+1": 1.3, "0": 3.49, "-1": 5.51}, "formation_energy_with_fermi_level_in_mid_gap_eV": 2.94, "growth_for_these_energies": {"favours_the_defect": "most", "chemical_potentials_from_elements_at_0_K_eV": {"N": -1.03, "O": -2.5}, "in_equilibrium_with": ["N₂ gas at 1000 K and 1 bar", "solid Rb₈ThMo₆O₂₄ from the Materials Project", "solid MoO₂ from the Materials Project", "solid ThO₂ from the Materials Project"]}, "unpaired_electrons": {"+3": 0, "+2": 1, "+1": 0, "-1": 0}, "capture_of_a_carrier": {"charge_before": 0, "captures": "electron", "zero_phonon_line_eV": 3.12, "relaxation_energy_eV": 1.09, "mean_phonon_energy_meV": 69, "huang_rhys_factor": 15.7, "classical_barrier_to_nonradiative_capture_eV": 0.95, "emission_peak_if_radiative_eV": 2.03, "emission_width_at_300_K_eV": 0.69}}, "structure": {"cell": {"a": 26.921, "b": 6.39, "c": 11.408, "beta": 114.05}, "sites": [["Rb", "8f", 0.1106, 0.2483, 0.2058], ["Rb", "8f", 0.2253, 0.2523, 0.6494], ["Th", "4e", 0, 0.7475, 0.25], ["Mo", "8f", 0.0509, 0.2453, 0.474], ["Mo", "8f", 0.1637, 0.2176, 0.9182], ["O", "8f", 0.0027, 0.0535, 0.381], ["O", "8f", 0.0318, 0.362, 0.5919], ["O", "8f", 0.0554, 0.4408, 0.3678], ["O", "8f", 0.0911, 0.1583, 0.8393], ["O", "8f", 0.114, 0.1328, 0.5546], ["O", "8f", 0.1806, 0.4221, 0.8389], ["O", "8f", 0.1834, 0.2852, 0.0804], ["O", "8f", 0.1976, 0.01, 0.4051]], "relaxed_in": "r²SCAN", "starting_structure": "a measured one from the Crystallography Open Database"}, "ground_state": {"method": "r²SCAN", "program": "our DFT code", "energy_above_hull_meV_per_atom": 0, "magnetic_order": "none"}, "notes_on_the_results": {"notes": ["Charges from +3 to −1 were calculated, in a supercell of 100 atoms whose images lie 12.8 Å apart. There, at one mean-value k-point, away from Γ, VASP relaxed 18 defect structures with PBEsol, and then, with r²SCAN, the best at each charge that the defect held. A relaxation stops, often at its first step in the second functional, once it is predicted to gain under 4 meV more in the first or 8 meV in the second, and that gain is counted. One that runs out of steps may have up to 50 meV left. The size correction (after Kumagai and Oba) uses a static permittivity of 7.3 to 10.3 by axis. Of three sites it is on the one that is lowest at a charge of −1, by 0.00 and 0.79 eV in PBEsol. Its other charges were started only there, and on another site its levels may differ. Of the eight sites that O has, only three were calculated.", "Aligned by the mean electrostatic potential, HSE06's valence-band top lies 0.71 eV below r²SCAN's, and its conduction-band bottom 0.37 eV above r²SCAN's, whose gap is 4.06 eV with the supercell's settings. These values leave out spin–orbit coupling, which hardly changes the ground state's gap. Unless it is said below, a deep level stays put while those edges move, so its depth changes by that edge's shift.", "The level (+1/−1) takes more than one electron at once, but there the charge 0 lies 0.08 eV higher, so near that a negative U isn't shown.", "At a charge of −1, it has 1 Mo at 1.75 Å and 1 Th at 2.42 Å, where O had 1 Mo at 1.78 Å and 1 Th at 2.50 Å. At a charge of +1, it has 1 O at 1.43 Å, 1 Mo at 1.88 Å and 1 Th at 2.54 Å, where O had 1 Mo at 1.78 Å and 1 Th at 2.50 Å, and lies 0.4 Å off the site, and one O atom has moved 1.2 Å towards the defect's site. At a charge of +2, with one unpaired electron and 81% of the atoms' spin on one N and one O, it has 1 O at 1.33 Å and 1 Th at 2.58 Å, where O had 1 Mo at 1.78 Å and 1 Th at 2.50 Å (of which 1 Mo is now 1.98 Å away), and lies 0.4 Å off the site, and one O atom has moved 1.3 Å towards the defect's site. At a charge of +3, it has 1 O at 1.24 Å and 1 Th at 2.48 Å, where O had 1 Mo at 1.78 Å and 1 Th at 2.50 Å (of which 1 Mo is now 2.06 Å away), and lies 0.6 Å off the site, and 2 O atoms have moved 1.0 to 1.2 Å towards the defect's site.", "At a charge of 0 the defect can capture an electron from the conduction-band bottom, which frees 3.12 eV. The atoms then move, by 3.7 amu^½ Å in mass-weighted distance, and give 1.09 eV to phonons, so the emission peaks at 2.03 eV. Of that relaxation, 0.35 eV is the correction for the cell's size, mostly for the ions' polarisation beyond it. The motion and its forces are only those within the cell. By the forces that set off that motion, the phonons' mean energy is 69 meV, and so the Huang–Rhys factor is 16. That makes the band 0.65 eV wide at half its height in the cold, and 0.69 eV at 300 K. The two states' parabolas cross 0.95 eV up, which is the classical barrier to capture without light. Any error in HSE06's gap passes into these energies. This capture is at the level (0/−1), 2.02 eV above the valence-band top and 3.12 eV below the conduction-band bottom. That isn't among the levels above, since the state at a charge of 0 misses being stable by 0.08 eV where it comes nearest. In that state, with one unpaired electron and 61% of the atoms' spin on one N, it has 1 Mo at 1.83 Å and 1 Th at 2.55 Å, where O had 1 Mo at 1.78 Å and 1 Th at 2.50 Å. Stiff modes rule the phonons' mean energy, so the Huang–Rhys factor is a lower bound. The electron is taken from its band's edge, though by this method it first traps itself in this crystal, by 1.05 eV, which would lower the zero-phonon line by as much. In our tests in GaN, this method's emission peaks were 0.15 to 0.9 eV too low.", "That near the valence-band top, and at so high a charge, (+3/+2) may not lie in the gap at all, given the error of the correction for the cell's size.", "N₂ and O₂ are taken as no richer than at 1000 K and 1 bar, and all else is at 0 K. With the Fermi level less than 0.07 eV above the valence-band top its energy is below zero, so it would form until it had pushed the Fermi level back.", "The size correction reaches 1.5 eV, so the energy at a charge of +3 is less sure. The level (+3/+2) lies inside r²SCAN's own valence band, and would leave the gap if it moved with that edge to HSE06's. By this method, the last hole at a charge of +3 is bound hardly more deeply, if at all, than one that traps itself in the perfect crystal, which gains 0.89 eV with its self-interaction avoided. So it may belong or pass to the host, and that charge may not be stable. Only the nearest neighbours are listed, so longer bonds may be left out. In such a compound of Mo, HSE06's gap may be too wide as well as too narrow, and the levels' depths err with it. The edges' error also passes into the formation energies of charged states, and of those with a shallow or localised carrier."]}, "run_times": {"this_property": ["Our DFT code, r²SCAN single point (50 atoms, 15 k-points): 12 s on 16 vCPUs (AMD EPYC).", "Our DFT code, HSE06 single point with band energies (50 atoms, 9 k-points, bands at 4 k-points): 6.1 min on 32 vCPUs (AMD EPYC).", "Our DFT code, r²SCAN single point with band energies (50 atoms, 36 k-points, bands at 4 k-points): 22 s on 16 vCPUs (AMD EPYC).", "Our DFT code, r²SCAN DFPT Γ-point phonons, permittivity and Born charges with their ground state (50 atoms, 15 k-points, further k-points of its own for the field's response): 4.4 min on 16 vCPUs (AMD EPYC).", "pydefect, finite-size charge corrections, 21 runs: 2 to 4 s each on 4 vCPUs, summing to 57 s.", "Its runs, timed or not, include those on the perfect crystal, and any on an element, but not those behind its hull of competing phases."]}}